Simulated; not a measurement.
{"formula": "NbO2", "space_group": "I4_1/a", "property": "a dopant's or impurity's charge states, levels and formation energy", "of": {"defect": "S on O's site", "site": ["O", "16f", 0.1251, 0.0129, 0.2573]}, "series": ["Guests on O's site in NbO2 (I4_1/a)", "S on O's site in different crystals"], "results": {"r²SCAN": {"method": {"name": "r²SCAN supercell at one k-point, searched from several starting structures in PBEsol, corrected for its size, and set against HSE06's band edges, with the energies of the states that are stable or nearly so from a larger supercell of 192 atoms at four k-points", "program": "VASP 6.6.1 for the supercells and the alignment of the band edges, and our DFT code for the host's permittivities, gap in HSE06 and competing phases, with our own scripts for the search, the relaxations and the size correction", "known_error": "As it's run here, against 16 measured levels of s and p elements on a site (12 in Si or Ge), this method was 0.09 eV off on average, or 7% of the gap (34% at worst), where guessing mid-gap is 31% off. That passed our mark. It gave no value for 2 more. The tests of the method as it's run here weren't blind: the calculation, and our rules for which values count, were refined after results on those cases had been seen, though nothing was fitted to them. Formation energies were checked only for 8 interstitial 3d metals in Si, and were 0.43 eV (16%) from measured ones on average, and mostly too low.", "formation_energies": "They are VASP's, all lowered by 0.25 eV, which is our DFT code's difference from it on single points at a charge of +2, each with its own elements. That is because VASP's PAW files here are lighter. At a charge of 0 the shifted energy still lies about 0.13 eV below our DFT code's."}, "values": {"host_band_gap_in_HSE06_eV": 1.5, "stable_charges": [0], "further_charges_may_be_stable": true, "transition_levels": [], "formation_energy_with_fermi_level_at_valence_band_top_eV": {"0": 2.19}, "formation_energy_with_fermi_level_in_mid_gap_eV": null, "growth_for_these_energies": {"favours_the_defect": "most", "chemical_potentials_from_elements_at_0_K_eV": {"S": -1.34, "O": -3.52}, "in_equilibrium_with": ["solid Nb₂S₃ from our own calculations", "solid Nb₁₂O₂₉ from the Materials Project"]}}, "bader_charges": {"method": "Bader's partition of r²SCAN's density in our DFT code, on VASP's structures and spins, in units of e. They are usually much smaller than formal charges.", "by_the_cell's_charge": {"+2": {"guest": -0.92, "atom_that_it_replaces": -1.23, "nearest_neighbours": [{"element": "Nb", "count": 3, "mean_charge": 2.5, "in_the_perfect_crystal": 2.48}, {"element": "O", "count": 1, "mean_charge": -1.2, "in_the_perfect_crystal": -1.23}]}, "0": {"guest": -0.95, "atom_that_it_replaces": -1.23, "nearest_neighbours": [{"element": "Nb", "count": 3, "mean_charge": 2.48, "in_the_perfect_crystal": 2.48}, {"element": "O", "count": 2, "mean_charge": -1.22, "in_the_perfect_crystal": -1.23}]}}}, "second_code": {"method": "Our DFT code repeated the stable states in r²SCAN as single points on VASP's structures and spins, with its own PAW files and its own energies of the elements. It then searched each for a lower electronic state, with the spin free and the atoms held. The structures, the band edges, any change in a larger supercell and any hydrogen-like estimate are taken from the first calculation, so those aren't checked.", "search_by_charge": {"+2": "It found no state more than 0.05 eV lower.", "0": "It found no state more than 0.05 eV lower."}}}, "HSE06": {"method": {"name": "HSE06 supercell at one k-point, with the atoms relaxed from where r²SCAN left them after a search in PBEsol, and corrected for its size, with r²SCAN's changes of energy in a larger supercell of 192 atoms at four k-points", "program": "Our DFT code, after the semilocal runs in VASP 6.6.1, with our own scripts for the search, the relaxations and the size correction", "known_error": "As it's run here, against 18 measured levels of s and p elements on a site (13 in Si or Ge), this method was 0.08 eV off on average, or 9% of the gap (36% at worst), and mostly too high, where guessing mid-gap is 32% off. That passed our mark. The tests of the method as it's run here weren't blind: the calculation, and our rules for which values count, were refined after results on those cases had been seen, though nothing was fitted to them."}, "values": {"host_band_gap_eV": 1.5, "stable_charges": null, "transition_levels": [{"charges": "+2/0", "above_valence_band_eV": null, "below_conduction_band_eV": null}]}}, "DD-RSH-CAM": {"method": {"name": "DD-RSH-CAM supercell at one k-point, with the atoms relaxed from where r²SCAN left them after a search in PBEsol, and corrected for its size, with r²SCAN's changes of energy in a larger supercell of 192 atoms at four k-points", "program": "Our DFT code, after the semilocal runs in VASP 6.6.1, with our own scripts for the search, the relaxations and the size correction", "known_error": "As it's run here, against 16 measured levels of s and p elements on a site (13 in Si or Ge), this method was 0.10 eV off on average, or 10% of the gap (42% at worst), and mostly too high, where guessing mid-gap is 31% off. That passed our mark. It gave no value for 2 more. The tests of the method as it's run here weren't blind: the calculation, and our rules for which values count, were refined after results on those cases had been seen, though nothing was fitted to them."}, "values": {"host_band_gap_eV": 1.53, "stable_charges": null, "transition_levels": [{"charges": "+2/0", "above_valence_band_eV": null, "below_conduction_band_eV": null}]}}}, "explaining_quantities": {"about": "These are for the first supercell, and the charges that came out stable, except those whose energy is only an estimate. Each functional relaxes from the last one's structure, and stops once it's predicted to gain under 8 meV more (16 in r²SCAN, after its first step), so distances may be a few hundredths of an Å off its own minimum, or still the last one's. One k-point can split bonds that should be equal, by as much as 6% for a soft centre in a narrow gap, and so a splitting of that size doesn't show a real distortion. A guest's move off its site may be false too. Orbitals are Kohn–Sham ones at the supercell's one k-point, which misses the band edges, and count from that functional's own valence-band top with no correction for the cell's charge, so they aren't transition levels. The nearest atoms needn't all be bonded.", "host_band_edges_on_r²SCAN's_structure_with_the_mean_potentials_aligned": {"r²SCAN": {"valence_band_top_eV": 0.0}, "HSE06": {"valence_band_top_eV": -0.5, "conduction_band_bottom_eV": 1.0}}, "host_static_permittivity_in_r²SCAN_principal_values": [21.6, 35.6, 35.6], "r²SCAN": {"moments_and_shares": "within VASP's atomic spheres", "nearest_atoms_of_the_replaced_atom_Å": {"Nb": [2.02, 2.05, 2.06]}, "by_charge": {"+2": {"is_settled": false, "nearest_atoms_Å": {"Nb": [2.34, 2.37, 2.4], "O": [2.82, 2.86, 2.9, 2.91]}, "guest_off_its_site_Å": 0.12, "largest_move_of_a_host_atom_Å": 0.54, "the_cell's_moment_μB": 0, "highest_filled_orbital": {"eV": 0.18, "percent_on_the_guest": 0}, "lowest_empty_orbital": {"eV": 0.75, "percent_on_the_guest": 0}}, "0": {"nearest_atoms_Å": {"Nb": [2.36, 2.36, 2.41], "O": [2.84, 2.86, 2.91, 2.91, 2.93]}, "guest_off_its_site_Å": 0.11, "largest_move_of_a_host_atom_Å": 0.52, "the_cell's_moment_μB": 0, "highest_filled_orbital": {"percent_on_the_guest": 0}, "lowest_empty_orbital": {"eV": 0.74, "percent_on_the_guest": 0}}}}, "HSE06": {"moments_and_shares": "Hirshfeld's and Voronoi's, in our DFT code", "nearest_atoms_of_the_replaced_atom_Å": {"Nb": [2.01, 2.04, 2.06]}, "by_charge": {"+2": {"is_settled": false, "nearest_atoms_Å": {"Nb": [2.34, 2.35, 2.42], "O": [2.83, 2.84, 2.91, 2.93]}, "guest_off_its_site_Å": 0.12, "largest_move_of_a_host_atom_Å": 0.52, "the_cell's_moment_μB": 0, "highest_filled_orbital": {"eV": 0.26, "percent_on_the_guest": 0}, "lowest_empty_orbital": {"eV": 1.58, "percent_on_the_guest": 1}}, "0": {"is_settled": false, "nearest_atoms_Å": {"Nb": [2.35, 2.36, 2.42], "O": [2.82, 2.84, 2.91]}, "guest_off_its_site_Å": 0.12, "largest_move_of_a_host_atom_Å": 0.52, "the_cell's_moment_μB": 0, "highest_filled_orbital": {"eV": 0.23, "percent_on_the_guest": 0}, "lowest_empty_orbital": {"eV": 1.56, "percent_on_the_guest": 1}}}}, "DD-RSH-CAM": {"moments_and_shares": "Hirshfeld's and Voronoi's, in our DFT code", "nearest_atoms_of_the_replaced_atom_Å": {"Nb": [2.01, 2.04, 2.06]}, "by_charge": {"+2": {"is_settled": false, "nearest_atoms_Å": {"Nb": [2.35, 2.36, 2.42], "O": [2.84, 2.85, 2.91, 2.93]}, "guest_off_its_site_Å": 0.12, "largest_move_of_a_host_atom_Å": 0.52, "the_cell's_moment_μB": 0, "highest_filled_orbital": {"eV": 0.23, "percent_on_the_guest": 1}, "lowest_empty_orbital": {"eV": 1.62, "percent_on_the_guest": 1}}, "0": {"is_settled": false, "nearest_atoms_Å": {"Nb": [2.35, 2.37, 2.42], "O": [2.83, 2.85, 2.91, 2.94]}, "guest_off_its_site_Å": 0.12, "largest_move_of_a_host_atom_Å": 0.52, "the_cell's_moment_μB": 0, "highest_filled_orbital": {"eV": 0.2, "percent_on_the_guest": 0}, "lowest_empty_orbital": {"eV": 1.58, "percent_on_the_guest": 1}}}}}, "structure": {"host": {"relaxed_in": "r²SCAN", "relaxed_by": "our DFT code", "origin_choice": 2, "cell": {"a": 13.726, "c": 5.99}, "sites": [["Nb", "16f", 0.114, 0.1244, 0.4736], ["Nb", "16f", 0.1251, 0.3845, 0.2206], ["O", "16f", 0.0127, 0.3742, 0.9898], ["O", "16f", 0.0259, 0.3757, 0.5032], ["O", "16f", 0.1251, 0.0129, 0.2573], ["O", "16f", 0.125, 0.0239, 0.7486]], "starting_structure": "a measured one from the Crystallography Open Database"}, "defect_in_r²SCAN": {"supercell_vectors_Å": [[-6.863, -6.863, -2.995], [-6.863, 6.863, -2.995], [0.0, 0.0, -11.981]], "the_16_nearest_atoms_from_the_guest_by_charge_Å": {"+2, not settled": [["Nb", -0.06, -2.33, -0.15], ["Nb", -0.24, 1.41, 1.89], ["Nb", 0.07, 1.91, -1.45], ["O", 1.82, 1.51, 1.53], ["O", -0.07, 2.84, 0.32], ["O", 1.3, -2.14, 1.47], ["O", -1.93, 1.59, -1.49], ["O", -0.09, 0.13, -2.94], ["O", 2.0, 1.57, -1.55], ["O", -2.12, 1.47, 1.52], ["O", -1.46, -2.11, 1.56], ["O", 1.42, -2.15, -1.53], ["O", -1.63, -2.13, -1.36], ["O", 0.0, -0.1, 3.1], ["O", 3.25, -0.61, -0.03], ["Nb", -0.15, -1.78, -2.85]], "0": [["Nb", -0.01, -2.35, -0.19], ["Nb", -0.23, 1.42, 1.87], ["Nb", 0.1, 1.91, -1.46], ["O", 1.84, 1.52, 1.54], ["O", -0.06, 2.84, 0.31], ["O", -1.92, 1.59, -1.5], ["O", -1.37, -2.1, 1.49], ["O", 1.32, -2.14, 1.49], ["O", -0.05, 0.16, -2.96], ["O", 2.01, 1.59, -1.51], ["O", 1.5, -2.12, -1.5], ["O", -2.11, 1.5, 1.52], ["O", -1.58, -2.15, -1.43], ["O", -0.05, -0.11, 3.1], ["Nb", -0.05, -1.77, -2.85], ["O", 3.31, -0.6, -0.01]]}}}, "notes": {"on all the methods": ["The perfect crystal gains by a distortion that a defect or a carrier set off in another calculation, so it is probably unstable at 0 K. These numbers count from the undistorted form, and a state whose cell has taken up that distortion comes out too low.", "Charges from +2 to −2 were calculated, in a supercell of 96 atoms whose images lie 10.2 Å apart. There, at one mean-value k-point, away from Γ, VASP relaxed 199 defect structures with PBEsol, and then, with r²SCAN, the best at each charge that the defect held. A relaxation stops, often at its first step in the second functional, once it is predicted to gain under 4 meV more in the first or 8 meV in the second (16 after its first step), and that gain is counted. One that runs out of steps may have up to 50 meV left. The size correction (after Kumagai and Oba) uses a static permittivity of 22 to 36 by axis. Of the structures in PBEsol, 36 began from random distortions on the reported site, at charges of +2, +1 and 0, and two of these came to no usable end. Where PBEsol left other forms near the best there, the lowest few were relaxed in r²SCAN too. That stage found no clearly lower state that is counted. Since the first supercell's size can decide between close structures, one more of them, at a charge of +2, was relaxed in r²SCAN in a larger one too. No clearly lower state came of that. Each of three sites of O had its own search through the charges. The numbers here are for the site O3, on which the defect costs least in r²SCAN, to within 0.1 eV, in mid-gap. Of the four sites that O has, only three were calculated.", "No sure result came of the search for a distortion that traps a hole at a charge of 0, so a lower state at a charge of +1 may have been missed.", "The levels on the other sites are only for information, and are from r²SCAN's energies in the first supercell, counted from HSE06's valence-band top. On O4 it costs 0.08 eV less in mid-gap, and has (+4/+3) at 0.20 eV; (+3/+2) at 0.81 eV; (+2/0) at 0.85 eV. On O1 it costs 0.05 eV less in mid-gap, and has (+6/+4) unsettled at 0.70 eV; (+4/+2) unsettled at 0.77 eV; (+2/0) unsettled at 0.82 eV, though that isn't settled. On O1 the levels aren't settled, since the search for a trapped hole found, as its lowest, one that is spread over many atoms, whose depth this method can't give. So a lower state on another site may have been missed.", "An electron that might trap itself beside it wasn't sought.", "Only the nearest neighbours are listed, so longer bonds may be left out.", "An element's sites are numbered in the order in which the structure lists them.", "Every value leaves out spin–orbit coupling, which in r²SCAN hardly changes the host's gap.", "The host was relaxed with its symmetry kept. On a coarser k-mesh that both codes took, VASP's gap with the supercell's PAW files differs from our DFT code's in HSE06 by −0.031 eV (−2.1%).", "DD-RSH-CAM's share of exact exchange comes from the electronic permittivity in r²SCAN, and wasn't made self-consistent. Fitted to the screening in the random-phase approximation on r²SCAN's bands, its inverse range is 1.37 Å⁻¹.", "The search can still miss a lower structure. In 91 settled defects of a random sample, twelve further random starting structures at each charge that they held lowered the least energy at some Fermi level by over 0.1 eV in 11, in r²SCAN's first supercell. The median of those falls was 0.4 eV (17% of the gap), and the largest 1.9 eV. Counting unstable charges too, 27 of 424 states fell by over 0.1 eV. This record's values include no such further random structures.", "To scale any error here, 0.1 eV is 6.7% of this crystal's gap in HSE06. The tests and other runs of ours that the methods' notes cite mostly used earlier builds of the programs."], "on r²SCAN": ["Aligned by the mean electrostatic potential, HSE06's valence-band top lies 0.50 eV below r²SCAN's, and its conduction-band bottom 0.31 eV above r²SCAN's, whose gap is 0.70 eV with the supercell's settings. Unless it is said below, a deep level stays put while those edges move, so its depth changes by that edge's shift.", "With r²SCAN, VASP also relaxed the states that are stable or nearly so in a larger supercell, of 192 atoms whose images lie 13.2 Å apart, and corrected them likewise. That changed their energies by +0.19 eV at +2, +0.36 eV at +1 with the hole trapped and +0.24 eV at 0. In that cell they and the perfect crystal were last relaxed with four k-points in place of one, which by itself changed their energies by up to 0.02 eV, except that a state with a trapped or a widely spread carrier kept one, and takes that change from a state without it. The results include those changes, while the structures and the relaxation that follows a capture are the first cell's. Any other charge takes the change of the nearest one that was repeated without a trapped carrier. Counting from the valence-band top, the first cell alone gave (+2/0) at 0.81 eV. Not all of that is settled. A still larger cell might move the formation energy by up to as much again, either way.", "At a charge of 0, it has 3 Nb at 2.36 to 2.41 Å and 2 O at 2.85 Å, where O had 3 Nb at 2.01 to 2.06 Å and 1 O at 2.86 Å. At a charge of +2, it has 3 Nb at 2.34 to 2.40 Å and 1 O at 2.82 Å, where O had 3 Nb at 2.01 to 2.06 Å and 1 O at 2.86 Å.", "The following capture's numbers are only for information, and aren't settled, since the energy of one of its two charges isn't. At a charge of +1 the defect can capture an electron from the conduction-band bottom, which frees 1.15 eV. The atoms then move, by 1.1 amu^½ Å in mass-weighted distance, and give 0.27 eV to phonons, so the emission peaks at 0.88 eV. Of that relaxation, 0.11 eV is the correction for the cell's size, mostly for the ions' polarisation beyond it. The motion and its forces are only those within the cell. By the forces that set off that motion, the phonons' mean energy is 59 meV, and so the Huang–Rhys factor is 4.6. That makes the band 0.30 eV wide at half its height in the cold, and 0.33 eV at 300 K. The two states' parabolas cross 0.72 eV up, which is the classical barrier to capture without light. Any error in HSE06's gap passes into these energies. This capture is at the level (+1/0), 0.35 eV above the valence-band top and 1.15 eV below the conduction-band bottom. That isn't among the levels above, since the state at a charge of +1 misses being stable by 0.48 eV where it comes nearest. In that state the hole traps itself. It is shared by two Nb that were already bonded, and hold 26% of its orbital each. Their bond lengthens from 2.58 to 2.66 Å. The first Nb's 6 bonds to O, of 1.97 to 2.21 Å, change by between −0.05 and +0.01 Å.", "These further numbers aren't settled. At a charge of +1 the search for a trapped hole found one that is bound by 0.44 eV, but its level reached the gap's other edge, where this method can't follow it. The distortion that traps the hole costs 0.35 eV, so that its light would peak at 0.71 eV.", "At a charge of +2, but for the move of the valence-band top to HSE06's, holes are bound hardly more deeply than in the perfect crystal, if at all, and may lie on the host. So that charge isn't counted. Whether a charge more positive than 0 is stable isn't known, since that turns on an energy that this method can't give.", "These numbers aren't settled, and are only for information. With the Fermi level at the valence-band top, the formation energy came out at 0.53 eV at a charge of +2 and 1.84 eV at +1. Counted from the valence-band top, the runs put the level (+2/0) at 0.83 eV. In mid-gap the formation energy came out at 2.03 eV.", "O₂ is taken as no richer than at 1000 K and 1 bar, and all else is at 0 K.", "The supercell's shape and volume were held, and the strain around this S reaches its images, so the formation energies may be too high or too low.", "The chemical potentials rest on energies at 0 K in r²SCAN, by our DFT code, of the elements, the host and any competing phases, each relaxed within its symmetry and searched for lower magnetic states in small cells. Those phases were picked from lists of known and predicted crystals by earlier calculations and learned potentials' estimates, so one may have been missed. Unmeasured cells that seem to be only the host with a little of the guest weren't counted.", "The potentials depend on a compound of which our lists have no measured structure. If it isn't really so stable, the defect would usually cost less.", "By these energies, which may misrank them, this crystal lies at least 3 meV per atom above another form of its formula. Competing phases that are at least four fifths that formula were raised by as much for that part of their atoms, or that difference would count many times over.", "Between the charges +2 and 0 this S's Bader charge changes by only 0.03 e, so the carriers that make that difference probably lie mostly on the host's atoms."], "on HSE06": ["Our DFT code then relaxed the perfect cell and four of the defect's structures in HSE06, on the same lattice. The perfect cell's atoms moved by up to 0.03 Å, which gained 0.30 eV, and the defect's structures were given the same moves beforehand. The valence-band top and the gap of 1.50 eV are HSE06's by our DFT code for the crystal's own cell, whose atoms were relaxed likewise, but on a k-mesh and with its symmetry kept. That hardly changed the gap.", "The study in r²SCAN has these doubts. At a charge of +2, but for the move of the valence-band top to HSE06's, holes are bound hardly more deeply than in the perfect crystal, if at all, and may lie on the host. So that charge isn't counted. Whether a charge more positive than 0 is stable isn't known, since that turns on an energy that this method can't give. The hybrid started only from its structures, so a level beside a charge of +2 isn't settled here either.", "At each structure's end our DFT code searched for a lower electronic state, with the net spin free. The atoms were held in that search, so it can miss a state that is lower only once they have moved. For the states that count it found none more than 0.03 eV lower.", "With r²SCAN, VASP also relaxed the states that are stable or nearly so in a larger supercell, of 192 atoms whose images lie 13.2 Å apart, and corrected them likewise. That changed their energies by +0.19 eV at +2, +0.36 eV at +1 and +0.24 eV at 0. In that cell they and the perfect crystal were last relaxed with four k-points in place of one, which by itself changed their energies by up to 0.02 eV, except that a state with a trapped or a widely spread carrier kept one, and takes that change from a state without it. HSE06 wasn't run in that cell, and its energies at those charges are given the same changes. Any other charge takes the change of the nearest one that was repeated without a trapped carrier. Where its own hole is spread and not trapped, that state takes the change of the one without it.", "As the Fermi level rises through the gap, the defect's charge seems to go from +2 to 0. (+2/0) isn't settled, and came out 0.89 eV above the valence-band top and 0.61 eV below the conduction-band bottom. It takes more than one electron at once (negative U), and there the charge +1 lies 0.30 eV higher. No negative state was found to be stable in the gap.", "Counting from the valence-band top, the study from r²SCAN's energies, in the same gap, has (+2/0) at 0.83 eV. Not all of that study's levels are settled.", "At a charge of 0, it has 3 Nb at 2.35 to 2.42 Å and 2 O at 2.83 Å, where O had 3 Nb at 2.00 to 2.06 Å and 1 O at 2.87 Å. At a charge of +2, it has 3 Nb at 2.34 to 2.42 Å and 2 O at 2.84 Å, where O had 3 Nb at 2.00 to 2.06 Å and 1 O at 2.87 Å.", "The defect's own relaxation in HSE06 gained 0.77 eV at +2, 0.32 eV at +1 and 0.36 eV at 0.", "The following capture's numbers are only for information, and aren't settled, since one of its two states isn't counted as stable. At a charge of +1 the defect can capture an electron from the conduction-band bottom, which frees 0.91 eV. The atoms then move, by 1.2 amu^½ Å in mass-weighted distance, and give 0.43 eV to phonons, so the emission peaks at 0.48 eV. Of that relaxation, 0.08 eV is the correction for the cell's size, mostly for the ions' polarisation beyond it. The motion and its forces are only those within the cell. By the forces that set off that motion, the phonons' mean energy is 64 meV, and so the Huang–Rhys factor is 6.8. That makes the band 0.39 eV wide at half its height in the cold, and 0.43 eV at 300 K. The two states' parabolas cross 0.13 eV up, which is the classical barrier to capture without light. Any error in HSE06's gap passes into these energies. This capture is at the level (+1/0), 0.59 eV above the valence-band top and 0.91 eV below the conduction-band bottom. That isn't among the levels above, since the state at a charge of +1 misses being stable by 0.30 eV where it comes nearest. In that state, with one unpaired electron and 74% of the atoms' spin on three Nb, it has 3 Nb at 2.36 to 2.39 Å and 2 O at 2.81 to 2.84 Å, where O had 3 Nb at 2.00 to 2.06 Å and 1 O at 2.87 Å."], "on DD-RSH-CAM": ["Our DFT code then relaxed the perfect cell and four of the defect's structures in DD-RSH-CAM, on the same lattice. The perfect cell's atoms moved by up to 0.04 Å, which gained 0.40 eV, and the defect's structures were given the same moves beforehand. The valence-band top and the gap of 1.53 eV are DD-RSH-CAM's by our DFT code for the crystal's own cell, whose atoms were relaxed likewise, but on a k-mesh and with its symmetry kept. That narrowed the gap by 0.02 eV. DD-RSH-CAM's share of exact exchange falls from 100% at short range to 10% at long range, which is the inverse of the crystal's electronic permittivity, and is half way between at 0.3 Å. Where a band edge is made of d levels whose shell isn't full, DD-RSH-CAM's gap can be far too wide: by 1 to 3 eV in the monoxides from MnO to NiO (Liu et al., 2020, J. Phys.: Condens. Matter 32, 015502). In our tests it is 0.7 eV too wide in TiO₂, whose shell is empty, and in LiCoO₂, whose cobalt has no moment, it is 6.5 eV where HSE06 gives 4.2.", "The study in r²SCAN has these doubts. At a charge of +2, but for the move of the valence-band top to HSE06's, holes are bound hardly more deeply than in the perfect crystal, if at all, and may lie on the host. So that charge isn't counted. Whether a charge more positive than 0 is stable isn't known, since that turns on an energy that this method can't give. The hybrid started only from its structures, so a level beside a charge of +2 isn't settled here either.", "At each structure's end our DFT code searched for a lower electronic state, with the net spin free. The atoms were held in that search, so it can miss a state that is lower only once they have moved. For the states that count it found none more than 0.03 eV lower.", "With r²SCAN, VASP also relaxed the states that are stable or nearly so in a larger supercell, of 192 atoms whose images lie 13.2 Å apart, and corrected them likewise. That changed their energies by +0.19 eV at +2, +0.36 eV at +1 and +0.24 eV at 0. In that cell they and the perfect crystal were last relaxed with four k-points in place of one, which by itself changed their energies by up to 0.02 eV, except that a state with a trapped or a widely spread carrier kept one, and takes that change from a state without it. DD-RSH-CAM wasn't run in that cell, and its energies at those charges are given the same changes. Any other charge takes the change of the nearest one that was repeated without a trapped carrier. Where its own hole is spread and not trapped, that state takes the change of the one without it.", "As the Fermi level rises through the gap, the defect's charge seems to go from +2 to 0. (+2/0) isn't settled, and came out 0.93 eV above the valence-band top and 0.60 eV below the conduction-band bottom. It takes more than one electron at once (negative U), and there the charge +1 lies 0.29 eV higher. No negative state was found to be stable in the gap.", "Counting from the valence-band top, the study from r²SCAN's energies, in HSE06's gap of 1.5 eV, has (+2/0) at 0.83 eV. That puts (+2/0) 0.67 eV below HSE06's conduction-band bottom. Not all of that study's levels are settled.", "At a charge of 0, it has 3 Nb at 2.35 to 2.42 Å and 2 O at 2.84 Å, where O had 3 Nb at 2.00 to 2.07 Å and 1 O at 2.87 Å. At a charge of +2, it has 3 Nb at 2.35 to 2.42 Å and 2 O at 2.84 Å, where O had 3 Nb at 2.00 to 2.07 Å and 1 O at 2.87 Å.", "The defect's own relaxation in DD-RSH-CAM gained 0.86 eV at +2, 0.47 eV at +1 and 0.43 eV at 0.", "The following capture's numbers are only for information, and aren't settled, since one of its two states isn't counted as stable. At a charge of +1 the defect can capture an electron from the conduction-band bottom, which frees 0.89 eV. The atoms then move, by 1.4 amu^½ Å in mass-weighted distance, and give 0.40 eV to phonons, so the emission peaks at 0.49 eV. Of that relaxation, 0.06 eV is the correction for the cell's size, mostly for the ions' polarisation beyond it. The motion and its forces are only those within the cell. By the forces that set off that motion, the phonons' mean energy is 58 meV, and so the Huang–Rhys factor is 7.0. That makes the band 0.36 eV wide at half its height in the cold, and 0.40 eV at 300 K. The two states' parabolas cross 0.15 eV up, which is the classical barrier to capture without light. Any error in DD-RSH-CAM's gap passes into these energies. This capture is at the level (+1/0), 0.64 eV above the valence-band top and 0.89 eV below the conduction-band bottom. That isn't among the levels above, since the state at a charge of +1 misses being stable by 0.29 eV where it comes nearest. In that state, with one unpaired electron and 55% of the atoms' spin on two Nb, it has 3 Nb at 2.35 to 2.42 Å and 2 O at 2.84 Å, where O had 3 Nb at 2.00 to 2.07 Å and 1 O at 2.87 Å."]}, "run_times": ["HSE06 single point, with a search for lower states, in our DFT code (96 atoms): 24 s on one H100.", "HSE06 relaxation, with a search for lower states, in our DFT code (96 atoms): 22 s on one H200.", "HSE06 band edges of the host in our DFT code (48 atoms): 78 s on 16 vCPUs (AMD EPYC).", "HSE06 relaxation of the host's own cell in our DFT code (48 atoms): 531 s on 8 vCPUs (AMD EPYC).", "HSE06 band edges of the host in our DFT code (48 atoms): 174 s on 8 vCPUs (AMD EPYC).", "HSE06 relaxation, with a search for lower states, in our DFT code, 5 runs (96 atoms): 919 to 5,209 s each on 8 vCPUs (AMD EPYC).", "DD-RSH-CAM single point, with a search for lower states, in our DFT code, 2 runs (96 atoms): 563 to 1,135 s each on 8 vCPUs (AMD EPYC, Intel Xeon).", "DD-RSH-CAM relaxation, with a search for lower states, in our DFT code, 6 runs (96 atoms): 818 to 9,031 s each on 8 vCPUs (AMD EPYC, Intel Xeon).", "DD-RSH-CAM band edges of the host in our DFT code (48 atoms): 197 s on 16 vCPUs (AMD EPYC).", "DD-RSH-CAM relaxation of the host's own cell in our DFT code (48 atoms): 778 s on 8 vCPUs (AMD EPYC).", "DD-RSH-CAM band edges of the host in our DFT code (48 atoms): 281 s on 8 vCPUs (AMD EPYC).", "HSE06 single point, with a search for lower states, in our DFT code (96 atoms): 575 s on 8 vCPUs (AMD EPYC).", "HSE06 single point of a reference in our DFT code, 2 runs (2 to 32 atoms): 10 to 114 s each on 8 vCPUs (AMD EPYC).", "r²SCAN single point, with a search for lower states, in our DFT code, 3 runs (96 atoms): 168 to 383 s each on 8 vCPUs (AMD EPYC, Intel Xeon).", "r²SCAN single point of a reference in our DFT code, 2 runs (2 to 32 atoms): 9 to 12 s each on 8 vCPUs (AMD EPYC)."]}